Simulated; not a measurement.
{"formula": "Mg2CdSeS2", "space_group": "Cmc2_1", "property": "phonon spectrum", "method": {"name": "harmonic phonons by finite displacements in r²SCAN+rVV10", "program": "The DFT code for the forces and phonopy 4.13 for the interpolation, with our own scripts for the force constants and sums", "known_error": "In our tests of r²SCAN on insulators without moments, the highest optical frequency at Γ, without any longitudinal shift, was typically 1.3% from the measured one (91 crystals) and the entropy at 298 K 1.2% (62), with nine in ten within about 6 and 4%, but one soft polar mode was 30% too low."}, "notes": ["The force constants are from frozen waves at 6 distinct wavevectors, on a superlattice that is at least 13 Å across.", "The LO–TO splitting is from Born charges and ε∞ found by perturbation theory with r²SCAN.", "The optical frequencies at Γ are without the shift of the longitudinal modes.", "The sums over the modes are given whether or not the crystal survives to each temperature, and leave out anharmonicity and thermal expansion.", "An instability between the calculated wavevectors could be missed, as could a weak one to a uniform strain.", "The Debye temperature is that of a Debye spectrum with the same mean frequency, and can lie far from the usual one, which rests on the sound waves.", "The dispersion's lines are in the reciprocal axes of the conventional cell, and run from Γ up to the wave that doubles the primitive cell. A point with * is interpolated, which is least sure for the lowest branches, and can make a real mode imaginary. At ζ = 0 the longitudinal modes have their shift for that direction.", "Wavevectors q are in the reciprocal axes of the conventional cell.", "The remaining notes are on the crystal's structure and ground state.", "The gap in r²SCAN+rVV10 is typically 20 to 30% too narrow, by our tests."], "values": {"has_imaginary_modes": false, "highest_frequency_cm-1": 402, "optical_frequencies_at_gamma_cm-1": [51, 54, 69, 87, 95, 100, 101, 129, 139, 147, 159, 165, 175, 179, 208, 216, 234, 246, 248, 258, 263, 283, 297, 302, 312, 333, 335, 336, 341, 344, 345, 347, 351], "highest_longitudinal_frequency_at_gamma_cm-1": 402, "frequencies_at_zone_boundary_cm-1": {"q = (0, 0, 1/2)": [40, 40, 43, 43, 49, 49, 83, 83, 113, 113, 118, 118, 144, 144, 179, 179, 185, 185, 229, 229, 254, 254, 257, 257, 299, 299, 309, 309, 334, 334, 341, 341, 348, 348, 376, 376], "q = (1, 0, 0)": [43, 49, 49, 63, 65, 68, 82, 84, 103, 106, 125, 133, 139, 141, 163, 177, 178, 203, 217, 234, 241, 247, 269, 270, 298, 302, 304, 308, 325, 340, 344, 345, 345, 348, 349, 387], "q = (1/2, 1/2, 0)": [45, 45, 56, 58, 59, 64, 82, 90, 106, 107, 132, 133, 145, 147, 163, 174, 179, 181, 232, 238, 238, 242, 259, 265, 292, 297, 312, 316, 323, 341, 342, 342, 347, 347, 368, 374], "q = (1/2, 1/2, 1/2)": [47, 47, 60, 60, 64, 64, 85, 85, 106, 106, 108, 108, 160, 160, 176, 176, 186, 186, 201, 201, 252, 252, 264, 264, 299, 299, 321, 321, 342, 342, 344, 344, 357, 357, 360, 360], "q = (1, 0, 1/2)": [47, 47, 62, 62, 63, 63, 86, 86, 102, 102, 110, 110, 158, 158, 168, 168, 177, 177, 220, 220, 254, 254, 264, 264, 294, 294, 326, 326, 342, 342, 344, 344, 355, 355, 359, 359]}, "dispersion_cm-1": {"(ζ, 0, 0)": {"ζ = 0": [0, 0, 0, 51, 54, 69, 87, 95, 101, 102, 129, 139, 148, 159, 165, 175, 179, 208, 216, 234, 246, 248, 263, 273, 283, 297, 303, 312, 335, 336, 341, 344, 345, 347, 351, 389], "ζ = 1/2*": [27, 32, 57, 63, 65, 71, 84, 85, 90, 95, 126, 140, 141, 152, 164, 176, 177, 206, 215, 237, 243, 247, 263, 275, 291, 302, 302, 307, 330, 341, 344, 344, 345, 346, 350, 388], "ζ = 1": [43, 49, 49, 63, 65, 68, 82, 84, 103, 106, 125, 133, 139, 141, 163, 177, 178, 203, 217, 234, 241, 247, 269, 270, 298, 302, 304, 308, 325, 340, 344, 345, 345, 348, 349, 387]}, "(0, ζ, 0)": {"ζ = 0": [0, 0, 0, 51, 54, 69, 87, 95, 100, 102, 129, 139, 147, 159, 166, 179, 182, 208, 216, 234, 248, 250, 258, 263, 283, 297, 301, 320, 333, 336, 336, 341, 344, 345, 347, 402], "ζ = 1/2*": [43, 45, 47, 58, 59, 63, 80, 92, 105, 108, 125, 146, 146, 152, 155, 176, 177, 183, 228, 239, 240, 246, 255, 265, 293, 296, 312, 317, 318, 341, 342, 346, 348, 350, 356, 380], "ζ = 1": [43, 49, 49, 63, 65, 68, 82, 84, 103, 106, 125, 133, 139, 141, 163, 177, 178, 203, 217, 234, 241, 247, 269, 270, 298, 302, 304, 308, 325, 340, 344, 345, 345, 348, 349, 387]}, "(0, 0, ζ)": {"ζ = 0": [0, 0, 0, 51, 54, 69, 89, 95, 100, 101, 129, 139, 147, 163, 165, 175, 187, 208, 216, 234, 246, 248, 258, 264, 288, 297, 301, 312, 333, 335, 336, 344, 345, 347, 351, 397], "ζ = 1/4*": [25, 26, 46, 52, 54, 58, 93, 94, 95, 107, 118, 127, 128, 166, 170, 176, 185, 211, 221, 225, 250, 251, 258, 261, 291, 302, 306, 307, 333, 335, 342, 343, 347, 350, 352, 392], "ζ = 1/2": [40, 40, 43, 43, 49, 49, 83, 83, 113, 113, 118, 118, 144, 144, 179, 179, 185, 185, 229, 229, 254, 254, 257, 257, 299, 299, 309, 309, 334, 334, 341, 341, 348, 348, 376, 376]}}, "density_of_states": {"bin_width_cm-1": 20, "percent_of_modes": [0, 1, 10, 5, 8, 5, 4, 4, 8, 4, 3, 3, 6, 5, 4, 6, 4, 16, 3, 1]}, "mean_frequency_cm-1": 207, "mean_frequency_by_element_cm-1": {"Mg": 259, "Cd": 99, "Se": 143, "S": 240}, "debye_temperature_of_the_mean_frequency_K": 396, "widest_gap_cm-1": 8, "branch_groups": [{"branches": 24, "range_cm-1": [0, 275], "kinetic_energy_percent": {"S": 31, "Cd": 25, "Se": 24, "Mg": 20}}, {"branches": 12, "range_cm-1": [283, 402], "kinetic_energy_percent": {"Mg": 59, "S": 38}}], "zero_point_energy_meV_per_atom": 38.4, "vibrational_free_energy_meV_per_atom": {"50 K": 38, "100 K": 34, "200 K": 16, "298 K": -11, "600 K": -137, "1000 K": -363}, "vibrational_entropy_J_per_K_mol_atoms": {"50 K": 4.1, "100 K": 10.8, "200 K": 22.6, "298 K": 31.1, "600 K": 47.6, "1000 K": 60.2}, "isochoric_heat_capacity_J_per_K_mol_atoms": {"50 K": 6.6, "100 K": 13.3, "200 K": 20.2, "298 K": 22.6, "600 K": 24.3, "1000 K": 24.7}, "isochoric_specific_heat_at_298_K_J_per_g_K": 0.445, "mean_on_site_force_constant_N_per_m": {"Mg": 110, "Cd": 93, "Se": 119, "S": 127}, "rms_displacement_along_one_axis_at_298_K_Å": {"Mg": 0.12, "Cd": 0.133, "Se": 0.117, "S": 0.113}, "rms_displacement_along_one_axis_at_0_K_Å": {"Mg": 0.06, "Cd": 0.047, "Se": 0.046, "S": 0.054}, "rms_displacement_by_axis_at_298_K_Å": {"Mg": {"a": 0.119, "b": 0.116, "c": 0.124}, "Cd": {"a": 0.125, "b": 0.132, "c": 0.141}, "Se": {"a": 0.109, "b": 0.116, "c": 0.125}, "S": {"a": 0.113, "b": 0.11, "c": 0.115}}}, "structure": {"cell": {"a": 12.379, "b": 7.112, "c": 6.644}, "sites": [["Mg", "8b", 0.1739, 0.1601, 0], ["Cd", "4a", 0, 0.3201, 0.4829], ["Se", "4a", 0, 0.3205, 0.8823], ["S", "8b", 0.1735, 0.1604, 0.3684]], "relaxed_in": "r²SCAN+rVV10", "starting_structure": "a calculated one from the Alexandria database"}, "ground_state": {"method": "r²SCAN+rVV10", "program": "dft", "energy_above_hull_meV_per_atom": 59, "magnetic_order": "none"}, "notes_on_the_results": {"notes": ["The zone's boundary is listed only where a wave doubles the cell. The softest mode there has 59% of its kinetic energy on Cd and 27% on Se. Cd moves furthest."]}, "run_times": {"this_property": ["r²SCAN+rVV10 single point, 45 runs: from 12 s (12 atoms, 4×4×4 k-mesh) to 4.2 min (24 atoms, 32 k-points) on 4 vCPUs, summing to 38 min.", "r²SCAN+rVV10 single point, 43 runs: from 5 s (12 atoms, 4×4×4 k-mesh) to 29 s (24 atoms, 32 k-points) on 16 vCPUs, summing to 9.0 min.", "r²SCAN+rVV10 single point (24 atoms, 32 k-points): 3 s on one H100 GPU.", "r²SCAN DFPT permittivity and Born charges with their ground state (12 atoms, 72 k-points, further k-points of its own for the field's response): 50 s on 16 vCPUs (Intel Xeon).", "phonopy, phonon spectrum and thermal properties from given force constants (12 atoms): 4 s on 4 vCPUs (AMD EPYC).", "phonopy, phonon density of states from given force constants (12 atoms): 3 s on 4 vCPUs (AMD EPYC).", "phonopy, phonon dispersion from given force constants (12 atoms): 2 s on 4 vCPUs (AMD EPYC).", "Together these used 5.2 vCPU-hours and 3 s of an H100."]}}